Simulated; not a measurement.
{"formula": "SnIr2Se5", "space_group": "P2/m", "property": "relaxed structure and formation energy", "method": {"name": "r²SCAN+rVV10", "program": "dft", "known_error": "On layered crystals in our tests, it missed measured formation enthalpies by 0.08 eV per atom and volumes by 1.9% on average. Its competing phases and elements may have used one too. Put on one zero, their energies agreed within 0.13 meV per atom in nine of ten, but about one magnetic run in fifty ended in another state."}, "notes": ["A learned potential took the relaxation's first steps, and DFT finished it. No distortion of lower symmetry was looked for, except any that an order of spins or orbitals brings, so the crystal may be unstable against one.", "The values with spin–orbit coupling rest on a further run, with no atom moved. All the others leave it out.", "The hull is built from a list of measured and predicted phases of these elements, in the same method. Most of those were relaxed by a learned potential and then loosely by DFT, which in a few left the potential's cell as it was.", "In our tests the cohesive energies of 22 transition metals missed by 0.4 eV per atom on average, and a compound carries its elements' errors in proportion.", "A label such as Ir1 counts that element's sites, in the structure's order.", "Our list of phases has no other structure of this formula, so none was compared."], "caution": "Some of these results are doubtful; see the notes after them.", "structure": {"cell": {"a": 7.687, "b": 3.765, "c": 12.606, "beta": 101.98}, "sites": [["Sn", "2m", 0.1663, 0, 0.3406], ["Ir", "2m", 0.2495, 0, 0.149], ["Ir", "2n", 0.2548, 0.5, 0.8486], ["Se", "2m", 0.1861, 0, 0.7129], ["Se", "2m", 0.3349, 0, 0.9727], ["Se", "2n", 0.0434, 0.5, 0.1051], ["Se", "2n", 0.2477, 0.5, 0.4754], ["Se", "2n", 0.4616, 0.5, 0.2211]], "relaxed_in": "r²SCAN+rVV10", "before_relaxation": {"source": "a calculated one from the Materials Project", "space_group": "P2/m", "cell": {"a": 7.727, "b": 3.778, "c": 12.922, "beta": 101.86}, "sites": [["Sn", "2m", 0.1653, 0, 0.3336], ["Ir", "2m", 0.2493, 0, 0.1459], ["Ir", "2n", 0.2552, 0.5, 0.8518], ["Se", "2m", 0.1861, 0, 0.7191], ["Se", "2m", 0.335, 0, 0.9733], ["Se", "2n", 0.0434, 0.5, 0.1032], ["Se", "2n", 0.2434, 0.5, 0.4653], ["Se", "2n", 0.4607, 0.5, 0.2161]]}}, "values": {"formation_energy_eV_per_atom": -0.46, "energy_above_hull_meV_per_atom": 0, "cohesive_energy_eV_per_atom": 4.48, "band_gap_eV": 0.66, "gap_is_direct": false, "least_direct_gap_eV": 0.99, "density_g_per_cm3": 8.36, "volume_Å3_per_atom": 22.3, "magnetic_order": "none", "formation_energy_with_spin_orbit_eV_per_atom": -0.454, "band_gap_with_spin_orbit_eV": 0.68, "least_direct_gap_with_spin_orbit_eV": 1.01, "dimensions_of_bonding": 2, "is_polar": false, "nearest_neighbours_Å": {"Ir–Se": 2.44, "Sn–Se": 2.53}, "neighbours": {"Sn": "3 Se (2 at 2.53 and 1 at 2.65 Å) and 1 Ir at 2.62 Å [SnSe₃, with angles of 96 and 106°; 4 more Se at 3.48 to 3.52 Å]", "Ir1": "5 Se (1 at 2.44, 2 at 2.45 and 2 at 2.53 Å) and 1 Sn at 2.62 Å", "Ir2": "6 Se at 2.44 to 2.52 Å [IrSe₆ octahedron, angles 81 to 101°]", "Se1": "2 Ir at 2.52 Å and 1 Sn at 2.65 Å", "Se2 and Se3": "3 Ir at 2.44 to 2.48 Å and 1 Se at 2.49 to 2.59 Å", "Se4": "2 Sn at 2.53 Å (96° apart)", "Se5": "3 Ir (1 at 2.51 and 2 at 2.53 Å)"}, "shortest_distances_of_other_pairs_Å": {"Sn–Sn": 3.76, "Ir–Ir": 3.76}, "lowest_mixture_of_other_formulas": [{"formula": "IrSe2", "space_group": "Pnma", "share_of_atoms": 0.643, "formation_energy_eV_per_atom": -0.414, "structure_is_from": "the Materials Project"}, {"formula": "SnSe2", "space_group": "P-3m1", "share_of_atoms": 0.214, "formation_energy_eV_per_atom": -0.443, "structure_is_from": "the Materials Project"}, {"formula": "Sn3Ir2Se3", "space_group": "R-3", "share_of_atoms": 0.143, "formation_energy_eV_per_atom": -0.531, "structure_is_from": "the Materials Project"}], "energy_above_that_mixture_meV_per_atom": -24}, "notes_on_the_results": {"notes": ["With a gap as narrow as this crystal's, r²SCAN+rVV10 can put the wrong valley lowest, as it does in Ge.", "Through its 3 Se, Sn shares corners with 2 Sn (Sn–Se–Sn 96°) and 2 Ir. Through its 5 Se, Ir1 shares edges with 2 Ir, and corners with 6 Ir (Ir–Se–Ir 114 to 122°). Through its 6 Se, Ir2 shares edges with 2 Ir, and corners with 2 Sn and 6 Ir (Ir–Se–Ir 114 to 122°).", "The strongest bonds, judged by their lengths, form layers, and the shortest contact between those is Se–Se at 3.65 Å.", "The formation energy is relative to grey Sn, fcc Ir and trigonal Se.", "No moments survive from a start with parallel spins.", "The band gap is indirect, from the zone-boundary point k = (0, 0, 0.5) to the zone-boundary point k = (0.5, 0.5, −0.5). The least direct gap lies at the zone-boundary point k = (0, 0, 0.5). Here k is in the reciprocal axes of the conventional cell.", "At its size, the gap in r²SCAN+rVV10 is typically 20 to 40% too narrow, by our tests, and can be under half the real one."]}, "run_times": {"relaxation_and_ground_state": ["r²SCAN+rVV10 single point, 2 runs (16 atoms): 22 s (24 k-points, spin-polarised) and 51 s (144 k-points) on 4 vCPUs (Intel Xeon 6975P-C).", "r²SCAN+rVV10 single point (16 atoms, 40 k-points): 12 s on 16 vCPUs (Intel Xeon).", "r²SCAN+rVV10 relaxation (16 atoms, 48 k-points, 9 steps): 17 s on 16 vCPUs (AMD EPYC).", "r²SCAN+rVV10 relaxation (16 atoms, 120 k-points, 2 steps): 94 s on 4 vCPUs (Intel Xeon Platinum 8259CL).", "r²SCAN+rVV10 single point with band energies, 2 runs (16 atoms, 70 k-points): 9 s (bands at 47 k-points) and 17 s (bands at 122 k-points) on 16 vCPUs (AMD EPYC).", "r²SCAN+rVV10 single point with band energies (16 atoms, 70 k-points, bands at 10 k-points): 18 s on 4 vCPUs (AMD EPYC 9R45).", "r²SCAN+rVV10+SOC single point with band energies (16 atoms, 40 k-points, bands at 11 k-points): 4 s on one H100 GPU.", "Together these used 27 vCPU-minutes and 4 s of an H100."]}}